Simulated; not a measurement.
{"formula": "C36H20F4N10O8", "space_group": "P-1", "property": "Bader charges", "method": {"name": "r²SCAN+rVV10, with Bader's analysis of the density", "program": "our DFT code", "known_error": "In our tests on over 100 crystals, our DFT code's and VASP's mean charges of an element differed by 0.01 e in the median, and by about 0.3 e at most, in perchlorates, where our DFT code's match a calculation with all the electrons."}, "notes": ["Sites are numbered by element in the order of the structure's list, and are given only where an element's atoms differ by 0.05 e or more.", "A Bader charge is not an oxidation state: in a salt it's usually smaller, and in an alloy it also counts how the atoms share the space.", "Our own script averages the atoms' charges, and gives any maximum of the density on a bond between two like atoms of a non-metal or metalloid to those atoms."], "caution": "The crystal's structure or ground state is in some doubt; see the notes after the results.", "values": {"mean_charges_e": {"C": 0.28, "H": 0.14, "O": -0.48, "N": -0.66, "F": -0.67}, "charges_of_unlike_sites_e": {"C1": -0.01, "C2": 0.04, "C3": 0.04, "C4": 0.26, "C5": 0.06, "C6": 0.0, "C7": 0.23, "C8": 0.44, "C9": 0.46, "C10": 0.03, "C11": 0.01, "C12": 0.9, "C13": 0.57, "C14": 0.3, "C15": 0.56, "C16": 0.91, "C17": 0.23, "C18": 0.07, "H1": 0.16, "H2": 0.12, "H3": 0.17, "H4": 0.12, "H5": 0.17, "H6": 0.17, "H7": 0.1, "H8": 0.11, "H9": 0.15, "H10": 0.16, "N1": 0.36, "N2": 0.39, "N3": -1.35, "N4": -1.33, "N5": -1.36}, "mean_basin_volumes_Å3": {"C": 9.7, "H": 5.2, "O": 16.2, "N": 13.3, "F": 15.5}}, "structure": {"cell": {"a": 8.288, "b": 10.539, "c": 10.859, "alpha": 93.16, "beta": 108.82, "gamma": 113.05}, "sites": [["C", "2i", 0.0218, 0.3044, 0.0577], ["C", "2i", 0.1009, 0.2796, 0.9694], ["C", "2i", 0.1344, 0.3566, 0.1921], ["C", "2i", 0.162, 0.7385, 0.5444], ["C", "2i", 0.1608, 0.8501, 0.6171], ["C", "2i", 0.2401, 0.6516, 0.6033], ["C", "2i", 0.2453, 0.8737, 0.7541], ["C", "2i", 0.2914, 0.3143, 0.0155], ["C", "2i", 0.3237, 0.3882, 0.2339], ["C", "2i", 0.3227, 0.6782, 0.7414], ["C", "2i", 0.3277, 0.7913, 0.8178], ["C", "2i", 0.3662, 0.3023, 0.5622], ["C", "2i", 0.395, 0.0618, 0.4278], ["C", "2i", 0.3928, 0.579, 0.8095], ["C", "2i", 0.4126, 0.9529, 0.366], ["C", "2i", 0.4594, 0.7223, 0.2312], ["C", "2i", 0.4666, 0.2315, 0.6306], ["C", "2i", 0.4823, 0.1159, 0.5656], ["H", "2i", 0.0188, 0.2362, 0.8647], ["H", "2i", 0.0809, 0.377, 0.2658], ["H", "2i", 0.0928, 0.913, 0.5695], ["H", "2i", 0.1261, 0.7166, 0.9793], ["H", "2i", 0.2328, 0.5631, 0.5422], ["H", "2i", 0.3636, 0.3003, 0.9523], ["H", "2i", 0.3289, 0.4768, 0.7427], ["H", "2i", 0.3579, 0.5659, 0.8979], ["H", "2i", 0.3896, 0.8128, 0.9252], ["H", "2i", 0.4192, 0.431, 0.3367], ["O", "2i", -0.0031, 0.7828, 0.3498], ["O", "2i", 0.0661, 0.6054, 0.3362], ["O", "2i", 0.165, 0.0572, 0.7774], ["O", "2i", 0.2987, 0.9975, 0.9565], ["N", "2i", 0.0693, 0.7072, 0.4], ["N", "2i", 0.2364, 0.985, 0.8353], ["N", "2i", 0.2871, 0.3681, 0.5133], ["N", "2i", 0.3992, 0.3703, 0.1453], ["N", "2i", 0.4032, 0.6793, 0.1169], ["F", "2i", 0.2915, 0.119, 0.3503], ["F", "2i", 0.322, 0.9113, 0.2334]], "relaxed_in": "r²SCAN+rVV10", "starting_structure": "a measured one from the Crystallography Open Database"}, "ground_state": {"method": "r²SCAN+rVV10", "program": "our DFT code", "energy_above_hull_meV_per_atom": 489, "magnetic_order": "none"}, "notes_on_the_results": {"notes": ["The basins leave out 4% of the cell, where the density is under 0.001 electrons per bohr³.", "The remaining notes are on the crystal's structure and ground state.", "Its volume ends 5% smaller than in the measured structure from which it began. The calculation leaves out thermal and zero-point expansion.", "In r²SCAN+rVV10, a gap as narrow as this crystal's is often half the real one, or less."]}, "run_times": {"this_property": ["Our DFT code, r²SCAN+rVV10 single point with Bader charges (78 atoms, 60 k-points): 86 s on 16 vCPUs (Intel Xeon)."]}}